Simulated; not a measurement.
{"formula": "CuV2S4", "space_group": "Fd-3m", "property": "Bader charges", "method": {"name": "r²SCAN, with Bader's analysis of the density", "program": "our DFT code", "known_error": "In our tests on over 100 crystals, our DFT code's and VASP's mean charges of an element differed by 0.01 e in the median, and by about 0.3 e at most, in perchlorates, where our DFT code's match a calculation with all the electrons."}, "notes": ["A Bader charge is not an oxidation state: in a salt it's usually smaller, and in an alloy it also counts how the atoms share the space.", "Our own script averages the atoms' charges, and gives any maximum of the density on a bond between two like atoms of a non-metal or metalloid to those atoms.", "Electrons between the atoms, as in an electride, count as an atom's unless the density has a maximum there.", "The remaining notes are on the crystal's structure and ground state.", "A real form can lie above another if it is made at high pressure or temperature. DFT can also misrank two forms, as r²SCAN puts rutile above anatase, and hcp Co above bcc.", "Without a U, r²SCAN can turn an insulating sulfide or selenide with moments into a metal, as r²SCAN did GaV₄S₈ in our tests, though most such metals had no gap in HSE06 either.", "r²SCAN can give a metal moments that are too large, or that the real one lacks, and can choose the wrong order."], "caution": "The crystal's structure or ground state is in some doubt; see the notes after the results.", "structure": {"origin_choice": 2, "cell": {"a": 9.857}, "sites": [["Cu", "8a", 0.125, 0.125, 0.125], ["V", "16d", 0.5, 0.5, 0.5], ["S", "32e", 0.2557, 0.2557, 0.2557]], "relaxed_in": "r²SCAN", "starting_structure": "a calculated one from the Materials Project"}, "values": {"mean_charges_e": {"Cu": 0.62, "V": 1.58, "S": -0.94}, "mean_basin_volumes_Å3": {"Cu": 13.1, "V": 9.3, "S": 22.0}}, "ground_state": {"method": "r²SCAN", "program": "our DFT code", "energy_above_hull_meV_per_atom": 20, "magnetic_order": "ferromagnetic"}, "notes_on_the_results": {"notes": ["The remaining notes are on the crystal's structure and ground state.", "Another structure of this formula, one from the Materials Project in space group F-43m, lies 7 meV per atom below the crystal.", "The V ions lie on a symmetry axis and, by a rough count from the net moment, may have their d level partly filled, and no run started from a Jahn–Teller distortion that alternates from ion to ion. So r²SCAN could have missed a gap that needs such a distortion, or an order of the orbitals or charges."]}, "run_times": {"this_property": ["Our DFT code, r²SCAN single point with Bader charges (14 atoms, 7×7×7 k-mesh, spin-polarised): 51 s on 4 vCPUs (AMD EPYC)."]}}